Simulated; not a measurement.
{"material": "amorphous ScYO₃ on 4H-SiC", "family": "amorphous insulators on GaN and silicon carbide", "design": {"channel": "4H-SiC", "host": "Y", "guest": "Sc", "share": 0.5, "nitrogen": 0}, "what": "one periodic stack of amorphous ScYO₃ and 4H-SiC(0001), with two interfaces", "formula": "Sc19Y19C120H24O69Si120", "method": "Quenched from the melt with the learned potential PET-MAD, and partly relaxed in r²SCAN with the channel's inner planes held. The barriers use this stack's line-up, HSE06 edges for the channel, and dielectric-dependent PBE0 edges for the vibrating glass. The channel is two mirrored halves, whose backs are capped with hydrogen and face each other across a gap.", "check_against_measurements": {"summary": "Barriers for holes were compared with 18 photoemission values from three groups, mostly of simple oxides on GaN. A change of insulator within one group's values was 0.63 eV off, against 1.03 eV for predicting no change, but among the metal oxides alone it was hardly better than predicting no change. Barriers for electrons failed the same check (1.6 eV off, no better than no change), and oxynitrides, the interface's own dipole and the other properties are unchecked.", "properties": {"barrier for holes": {"bar": "missed, with an error in a change of 0.63 eV, where 0.5 was allowed and predicting no change gives 1.03", "least_change_taken_as_resolved": "0.65 eV"}}, "failed": {"barrier for electrons": "an error in a change of 1.63 eV, against a bar of 0.50 and 1.60 for predicting no change"}}, "known_limit": "Against 12 measured cases on GaN and SiC, ten of this method's conduction edges were within about 0.8 eV, as often high as low. MgO's was about 3 eV too low, and that of an oxide of Al and Ti 1.5 eV too high. So a change in the barrier for electrons between insulators was no better than predicting none.", "caveats": ["By our own rule, a cell is partly crystallised if its cations' strongest Bragg peak is over half a perfect crystal's. Glassy ones have 0.15 to 0.4 of it, and some lie between.", "The hybrid's gaps of these glasses can miss those of real films by about 2 eV either way. Silica's is 9.9 eV against a measured 8.9 (Afanas'ev and Stesmans, 2000), and MgO's barriers on GaN are 2.3 eV for holes and 0.1 for electrons, against a measured 1.2 and 2.8 (Supardan and colleagues, 2019)."], "quench_ps": 13.8, "partly_crystallised": false, "strongest_bragg_peak_of_the_cations": 0.304, "barriers_ev": {"electrons": 0.304, "holes": 2.441}, "r2scan_gap_at_one_k_point_ev": 2.516, "largest_force_left_ev_angstrom": 0.091, "structure_from_learned_potential": {"lattice_angstrom": [[9.228, 5.328, 0.0], [-9.228, 5.328, 0.0], [0.0, 0.0, 44.172]], "sites_fractional": [["Si", 0.0085, 0.5024, 0.6199], ["Si", 0.171, 0.8325, 0.6231], ["Si", 0.0019, 0.9992, 0.6207], ["Si", 0.1615, 0.3294, 0.6204], ["Si", 0.3399, 0.6677, 0.6211], ["Si", 0.3327, 0.1687, 0.6218], ["Si", 0.505, 0.5026, 0.6224], ["Si", 0.673, 0.8348, 0.6194], ["Si", 0.5042, 0.9972, 0.6202], ["Si", 0.6653, 0.3317, 0.6202], ["Si", 0.8382, 0.6613, 0.6213], ["Si", 0.8336, 0.1745, 0.62], ["C", 0.1735, 0.6702, 0.6066], ["C", 0.3358, 0.001, 0.6081], ["C", 0.1675, 0.1655, 0.6062], ["C", 0.3349, 0.4982, 0.6076], ["C", 0.5047, 0.8325, 0.6058], ["C", 0.4997, 0.3344, 0.607], ["C", 0.6718, 0.6663, 0.6068], ["C", 0.8367, 0.0045, 0.6067], ["C", 0.6649, 0.1661, 0.6055], ["C", 0.8364, 0.4966, 0.6064], ["C", 0.0033, 0.8314, 0.6075], ["C", 0.0015, 0.3351, 0.605], ["Si", 0.168, 0.6677, 0.5637], ["Si", 0.3333, 0.0002, 0.5642], ["Si", 0.167, 0.1664, 0.5636], ["Si", 0.3336, 0.4996, 0.5641], ["Si", 0.5006, 0.8331, 0.5632], ["Si", 0.4994, 0.3335, 0.5639], ["Si", 0.6674, 0.6662, 0.5637], ["Si", 0.8341, 0.0011, 0.5636], ["Si", 0.6662, 0.1666, 0.5632], ["Si", 0.8338, 0.4994, 0.5636], ["Si", 0.0007, 0.8328, 0.5641], ["Si", 0.0002, 0.3337, 0.563], ["C", 0.1667, 0.5, 0.5493], ["C", 0.3333, 0.8333, 0.5493], ["C", 0.1667, 1.0, 0.5493], ["C", 0.3333, 0.3333, 0.5493], ["C", 0.5, 0.6667, 0.5493], ["C", 0.5, 0.1667, 0.5493], ["C", 0.6667, 0.5, 0.5493], ["C", 0.8333, 0.8333, 0.5493], ["C", 0.6667, 1.0, 0.5493], ["C", 0.8333, 0.3333, 0.5493], ["C", 0.0, 0.6667, 0.5493], ["C", 0.0, 0.1667, 0.5493], ["Si", 0.1667, 0.5, 0.5064], ["Si", 0.3333, 0.8333, 0.5064], ["Si", 0.1667, 1.0, 0.5064], ["Si", 0.3333, 0.3333, 0.5064], ["Si", 0.5, 0.6667, 0.5064], ["Si", 0.5, 0.1667, 0.5064], ["Si", 0.6667, 0.5, 0.5064], ["Si", 0.8333, 0.8333, 0.5064], ["Si", 0.6667, 1.0, 0.5064], ["Si", 0.8333, 0.3333, 0.5064], ["Si", 0.0, 0.6667, 0.5064], ["Si", 0.0, 0.1667, 0.5064], ["C", 0.1667, 0.6667, 0.4921], ["C", 0.3333, 0.0, 0.4921], ["C", 0.1667, 0.1667, 0.4921], ["C", 0.3333, 0.5, 0.4921], ["C", 0.5, 0.8333, 0.4921], ["C", 0.5, 0.3333, 0.4921], ["C", 0.6667, 0.6667, 0.4921], ["C", 0.8333, 0.0, 0.4921], ["C", 0.6667, 0.1667, 0.4921], ["C", 0.8333, 0.5, 0.4921], ["C", 0.0, 0.8333, 0.4921], ["C", 0.0, 0.3333, 0.4921], ["Si", 0.1667, 0.6667, 0.4494], ["Si", 0.3333, 0.0, 0.4494], ["Si", 0.1667, 0.1667, 0.4494], ["Si", 0.3333, 0.5, 0.4494], ["Si", 0.5, 0.8333, 0.4494], ["Si", 0.5, 0.3333, 0.4494], ["Si", 0.6667, 0.6667, 0.4494], ["Si", 0.8333, 0.0, 0.4494], ["Si", 0.6667, 0.1667, 0.4494], ["Si", 0.8333, 0.5, 0.4494], ["Si", 0.0, 0.8333, 0.4494], ["Si", 0.0, 0.3333, 0.4494], ["C", 1.0, 0.5, 0.4353], ["C", 0.1667, 0.8333, 0.4353], ["C", 0.0, 0.0, 0.4353], ["C", 0.1667, 0.3333, 0.4353], ["C", 0.3333, 0.6667, 0.4353], ["C", 0.3333, 0.1667, 0.4353], ["C", 0.5, 0.5, 0.4353], ["C", 0.6667, 0.8333, 0.4353], ["C", 0.5, 1.0, 0.4353], ["C", 0.6667, 0.3333, 0.4353], ["C", 0.8333, 0.6667, 0.4353], ["C", 0.8333, 0.1667, 0.4353], ["Si", 1.0, 0.5, 0.3924], ["Si", 0.1667, 0.8333, 0.3924], ["Si", 0.0, 0.0, 0.3924], ["Si", 0.1667, 0.3333, 0.3924], ["Si", 0.3333, 0.6667, 0.3924], ["Si", 0.3333, 0.1667, 0.3924], ["Si", 0.5, 0.5, 0.3924], ["Si", 0.6667, 0.8333, 0.3924], ["Si", 0.5, 1.0, 0.3924], ["Si", 0.6667, 0.3333, 0.3924], ["Si", 0.8333, 0.6667, 0.3924], ["Si", 0.8333, 0.1667, 0.3924], ["C", 0.1667, 0.6667, 0.3781], ["C", 0.3333, 0.0, 0.3781], ["C", 0.1667, 0.1667, 0.3781], ["C", 0.3333, 0.5, 0.3781], ["C", 0.5, 0.8333, 0.3781], ["C", 0.5, 0.3333, 0.3781], ["C", 0.6667, 0.6667, 0.3781], ["C", 0.8333, 0.0, 0.3781], ["C", 0.6667, 0.1667, 0.3781], ["C", 0.8333, 0.5, 0.3781], ["C", 0.0, 0.8333, 0.3781], ["C", 0.0, 0.3333, 0.3781], ["H", 0.1667, 0.6667, 0.3539], ["H", 0.3333, 0.0, 0.3539], ["H", 0.1667, 0.1667, 0.3539], ["H", 0.3333, 0.5, 0.3539], ["H", 0.5, 0.8333, 0.3539], ["H", 0.5, 0.3333, 0.3539], ["H", 0.6667, 0.6667, 0.3539], ["H", 0.8333, 0.0, 0.3539], ["H", 0.6667, 0.1667, 0.3539], ["H", 0.8333, 0.5, 0.3539], ["H", 0.0, 0.8333, 0.3539], ["H", 0.0, 0.3333, 0.3539], ["Si", 0.9996, 0.5054, 0.9984], ["Si", 0.1664, 0.8411, 0.9991], ["Si", 0.998, 0.0021, 0.9997], ["Si", 0.1667, 0.3426, 0.0011], ["Si", 0.3357, 0.6763, 0.9988], ["Si", 0.3323, 0.1801, 0.0009], ["Si", 0.5032, 0.5107, 0.9993], ["Si", 0.6656, 0.8431, 0.0003], ["Si", 0.4984, 0.0083, 0.0007], ["Si", 0.6652, 0.3387, 0.999], ["Si", 0.8336, 0.6716, 0.0006], ["Si", 0.8347, 0.1726, 0.9996], ["C", 0.1666, 0.6729, 0.0128], ["C", 0.3313, 0.0086, 0.0138], ["C", 0.1635, 0.1722, 0.0144], ["C", 0.3358, 0.5088, 0.0138], ["C", 0.4989, 0.8408, 0.0144], ["C", 0.5014, 0.3424, 0.014], ["C", 0.6681, 0.6753, 0.014], ["C", 0.8336, 0.0059, 0.0142], ["C", 0.6673, 0.1723, 0.0138], ["C", 0.8334, 0.5041, 0.0136], ["C", 0.0004, 0.8373, 0.0143], ["C", 0.999, 0.3402, 0.0142], ["Si", 0.1664, 0.6675, 0.0563], ["Si", 0.3327, 0.0012, 0.0569], ["Si", 0.1659, 0.1674, 0.057], ["Si", 0.334, 0.5018, 0.0567], ["Si", 0.4997, 0.8344, 0.057], ["Si", 0.5005, 0.3351, 0.0569], ["Si", 0.6668, 0.668, 0.0569], ["Si", 0.8334, 0.001, 0.0569], ["Si", 0.667, 0.1677, 0.0567], ["Si", 0.8335, 0.5003, 0.0566], ["Si", 0.0002, 0.8339, 0.057], ["Si", 0.9996, 0.3346, 0.0569], ["C", 0.1667, 0.5, 0.0711], ["C", 0.3333, 0.8333, 0.0711], ["C", 0.1667, 1.0, 0.0711], ["C", 0.3333, 0.3333, 0.0711], ["C", 0.5, 0.6667, 0.0711], ["C", 0.5, 0.1667, 0.0711], ["C", 0.6667, 0.5, 0.0711], ["C", 0.8333, 0.8333, 0.0711], ["C", 0.6667, 1.0, 0.0711], ["C", 0.8333, 0.3333, 0.0711], ["C", 0.0, 0.6667, 0.0711], ["C", 0.0, 0.1667, 0.0711], ["Si", 0.1667, 0.5, 0.114], ["Si", 0.3333, 0.8333, 0.114], ["Si", 0.1667, 1.0, 0.114], ["Si", 0.3333, 0.3333, 0.114], ["Si", 0.5, 0.6667, 0.114], ["Si", 0.5, 0.1667, 0.114], ["Si", 0.6667, 0.5, 0.114], ["Si", 0.8333, 0.8333, 0.114], ["Si", 0.6667, 1.0, 0.114], ["Si", 0.8333, 0.3333, 0.114], ["Si", 0.0, 0.6667, 0.114], ["Si", 0.0, 0.1667, 0.114], ["C", 0.1667, 0.6667, 0.1283], ["C", 0.3333, 0.0, 0.1283], ["C", 0.1667, 0.1667, 0.1283], ["C", 0.3333, 0.5, 0.1283], ["C", 0.5, 0.8333, 0.1283], ["C", 0.5, 0.3333, 0.1283], ["C", 0.6667, 0.6667, 0.1283], ["C", 0.8333, 0.0, 0.1283], ["C", 0.6667, 0.1667, 0.1283], ["C", 0.8333, 0.5, 0.1283], ["C", 0.0, 0.8333, 0.1283], ["C", 0.0, 0.3333, 0.1283], ["Si", 0.1667, 0.6667, 0.171], ["Si", 0.3333, 0.0, 0.171], ["Si", 0.1667, 0.1667, 0.171], ["Si", 0.3333, 0.5, 0.171], ["Si", 0.5, 0.8333, 0.171], ["Si", 0.5, 0.3333, 0.171], ["Si", 0.6667, 0.6667, 0.171], ["Si", 0.8333, 0.0, 0.171], ["Si", 0.6667, 0.1667, 0.171], ["Si", 0.8333, 0.5, 0.171], ["Si", 0.0, 0.8333, 0.171], ["Si", 0.0, 0.3333, 0.171], ["C", 1.0, 0.5, 0.1851], ["C", 0.1667, 0.8333, 0.1851], ["C", 0.0, 0.0, 0.1851], ["C", 0.1667, 0.3333, 0.1851], ["C", 0.3333, 0.6667, 0.1851], ["C", 0.3333, 0.1667, 0.1851], ["C", 0.5, 0.5, 0.1851], ["C", 0.6667, 0.8333, 0.1851], ["C", 0.5, 1.0, 0.1851], ["C", 0.6667, 0.3333, 0.1851], ["C", 0.8333, 0.6667, 0.1851], ["C", 0.8333, 0.1667, 0.1851], ["Si", 1.0, 0.5, 0.228], ["Si", 0.1667, 0.8333, 0.228], ["Si", 0.0, 0.0, 0.228], ["Si", 0.1667, 0.3333, 0.228], ["Si", 0.3333, 0.6667, 0.228], ["Si", 0.3333, 0.1667, 0.228], ["Si", 0.5, 0.5, 0.228], ["Si", 0.6667, 0.8333, 0.228], ["Si", 0.5, 1.0, 0.228], ["Si", 0.6667, 0.3333, 0.228], ["Si", 0.8333, 0.6667, 0.228], ["Si", 0.8333, 0.1667, 0.228], ["C", 0.1667, 0.6667, 0.2423], ["C", 0.3333, 0.0, 0.2423], ["C", 0.1667, 0.1667, 0.2423], ["C", 0.3333, 0.5, 0.2423], ["C", 0.5, 0.8333, 0.2423], ["C", 0.5, 0.3333, 0.2423], ["C", 0.6667, 0.6667, 0.2423], ["C", 0.8333, 0.0, 0.2423], ["C", 0.6667, 0.1667, 0.2423], ["C", 0.8333, 0.5, 0.2423], ["C", 0.0, 0.8333, 0.2423], ["C", 0.0, 0.3333, 0.2423], ["H", 0.1667, 0.6667, 0.2665], ["H", 0.3333, 0.0, 0.2665], ["H", 0.1667, 0.1667, 0.2665], ["H", 0.3333, 0.5, 0.2665], ["H", 0.5, 0.8333, 0.2665], ["H", 0.5, 0.3333, 0.2665], ["H", 0.6667, 0.6667, 0.2665], ["H", 0.8333, 0.0, 0.2665], ["H", 0.6667, 0.1667, 0.2665], ["H", 0.8333, 0.5, 0.2665], ["H", 0.0, 0.8333, 0.2665], ["H", 0.0, 0.3333, 0.2665], ["O", 0.8443, 0.1792, 0.9623], ["Y", 0.49, 0.1407, 0.6854], ["O", 0.8359, 0.6734, 0.9634], ["O", 0.8197, 0.464, 0.9031], ["O", 0.9612, 0.314, 0.9062], ["O", 0.3552, 0.4846, 0.8451], ["O", 0.3417, 0.6873, 0.9616], ["Y", 0.9818, 0.6764, 0.8072], ["Sc", 0.7434, 0.561, 0.876], ["O", 0.6555, 0.3246, 0.6573], ["Y", 0.7989, 0.1071, 0.8757], ["Y", 0.0576, 0.4657, 0.7498], ["Sc", 0.6293, 0.5912, 0.805], ["O", 0.1695, 0.8524, 0.7864], ["O", 0.6007, 0.9116, 0.771], ["O", 0.3584, 0.9313, 0.904], ["O", 0.9307, 0.0885, 0.7643], ["O", 0.9169, 0.2929, 0.7183], ["O", 0.3294, 0.1734, 0.6599], ["O", 0.2248, 0.4978, 0.7142], ["O", 0.1072, 0.6238, 0.8964], ["Sc", 0.2914, 0.5662, 0.8095], ["O", 0.8613, 0.3129, 0.7852], ["Y", 0.7699, 0.856, 0.7513], ["O", 0.3321, 0.1964, 0.9635], ["O", 0.7874, 0.9984, 0.8302], ["O", 0.8853, 0.8447, 0.7108], ["Y", 0.0245, 0.1682, 0.9343], ["Sc", 0.4014, 0.6032, 0.7426], ["O", 0.6419, 0.2724, 0.7217], ["Sc", 0.1911, 0.6523, 0.6877], ["O", 0.1237, 0.5986, 0.8331], ["Y", 0.8459, 0.4149, 0.6885], ["O", 0.9929, 0.995, 0.9629], ["O", 0.0839, 0.1046, 0.829], ["O", 0.1327, 0.1593, 0.7111], ["O", 0.6486, 0.1223, 0.908], ["Sc", 0.3378, 0.0365, 0.9403], ["Y", 0.7304, 0.1453, 0.7482], ["Sc", 0.2046, 0.0136, 0.8152], ["Sc", 0.5097, 0.6667, 0.8687], ["O", 0.1765, 0.83, 0.6608], ["O", 0.8314, 0.1989, 0.6563], ["O", 0.8119, 0.7194, 0.7838], ["O", 0.5495, 0.1165, 0.7834], ["O", 0.2442, 0.3466, 0.9102], ["O", 0.6739, 0.8631, 0.8951], ["O", 0.1487, 0.3631, 0.785], ["Y", 0.5174, 0.8795, 0.9276], ["O", 0.8216, 0.4842, 0.8406], ["O", 0.5685, 0.5377, 0.9], ["Sc", 0.9621, 0.1842, 0.8063], ["O", 0.6636, 0.3361, 0.9623], ["O", 0.354, 0.6781, 0.6582], ["O", 0.2717, 0.1524, 0.7795], ["Sc", 0.4883, 0.1133, 0.8783], ["Y", 0.2008, 0.5222, 0.9284], ["Sc", 0.7211, 0.7032, 0.683], ["Y", 0.7023, 0.718, 0.9327], ["O", 0.6043, 0.3992, 0.7955], ["O", 0.8366, 0.6429, 0.6584], ["O", 0.1395, 0.3124, 0.6568], ["O", 0.4851, 0.0103, 0.9635], ["Y", 0.1755, 0.2781, 0.8632], ["O", 0.5142, 0.5238, 0.962], ["O", 0.3797, 0.6826, 0.8985], ["Y", 0.4805, 0.2645, 0.7571], ["O", 0.0205, 0.5989, 0.7166], ["O", 0.6996, 0.6866, 0.8465], ["O", 0.4752, 0.6043, 0.785], ["O", 0.1685, 0.8519, 0.9611], ["O", 0.5813, 0.6989, 0.716], ["Y", 0.993, 0.6804, 0.9302], ["O", 0.0273, 0.5131, 0.6568], ["O", 0.2626, 0.6524, 0.7694], ["O", 0.6798, 0.8334, 0.657], ["Sc", 0.591, 0.9616, 0.8143], ["O", 0.0001, 0.5078, 0.9604], ["Y", 0.3116, 0.3711, 0.6882], ["Sc", 0.4248, 0.3679, 0.929], ["O", 0.4438, 0.7788, 0.8359], ["O", 0.3802, 0.3851, 0.7371], ["Sc", 0.9721, 0.4608, 0.8681], ["O", 0.5144, 0.5109, 0.6599], ["Sc", 0.1679, 0.2228, 0.7552], ["Y", 0.265, 0.7817, 0.8634], ["O", 0.3339, 0.0415, 0.7231], ["O", 0.0373, 0.8318, 0.8418], ["Sc", 0.9032, 0.8967, 0.8579], ["O", 0.9857, 0.069, 0.8875], ["O", 0.346, 0.0106, 0.8447], ["O", 0.6483, 0.1487, 0.8452], ["O", 0.8749, 0.7476, 0.898], ["Sc", 0.5365, 0.8457, 0.6877], ["Y", 0.352, 0.8901, 0.7576], ["Sc", 0.7035, 0.3, 0.8123], ["O", 0.7077, 0.998, 0.7113], ["Sc", 0.7889, 0.3026, 0.9333], ["O", 0.1662, 0.3518, 0.9643], ["Y", 0.9266, 0.1219, 0.6886], ["Y", 0.1141, 0.9504, 0.6947], ["O", 0.6571, 0.8496, 0.9632], ["O", 0.3699, 0.7934, 0.715], ["O", 0.5129, 0.9882, 0.6576], ["O", 0.4126, 0.2027, 0.9059], ["O", 0.0014, 0.9977, 0.6576], ["O", 0.9876, 0.2962, 0.847]]}, "structure_after_r2scan": {"lattice_angstrom": [[9.228, 5.328, 0.0], [-9.228, 5.328, 0.0], [0.0, 0.0, 44.172]], "sites_fractional": [["Si", 0.0056, 0.4988, 0.6195], ["Si", 0.1693, 0.8289, 0.6226], ["Si", 0.0016, 0.9961, 0.6201], ["Si", 0.1601, 0.3261, 0.6201], ["Si", 0.3371, 0.6633, 0.6207], ["Si", 0.3316, 0.1653, 0.6214], ["Si", 0.5025, 0.4989, 0.622], ["Si", 0.6716, 0.8317, 0.6196], ["Si", 0.503, 0.9935, 0.6201], ["Si", 0.6637, 0.3283, 0.6204], ["Si", 0.8371, 0.6603, 0.6207], ["Si", 0.833, 0.1706, 0.6202], ["C", 0.1714, 0.6666, 0.6065], ["C", 0.3351, 0.9981, 0.6081], ["C", 0.1667, 0.163, 0.606], ["C", 0.3332, 0.4951, 0.6073], ["C", 0.5031, 0.8291, 0.606], ["C", 0.499, 0.3316, 0.6069], ["C", 0.6699, 0.6639, 0.6067], ["C", 0.8357, 0.0014, 0.6069], ["C", 0.6645, 0.1631, 0.6058], ["C", 0.8343, 0.4943, 0.6065], ["C", 0.0027, 0.8292, 0.607], ["C", 0.9998, 0.3319, 0.605], ["Si", 0.1676, 0.667, 0.5637], ["Si", 0.3333, 0.9997, 0.5642], ["Si", 0.1669, 0.166, 0.5635], ["Si", 0.3332, 0.4989, 0.564], ["Si", 0.5004, 0.8325, 0.5633], ["Si", 0.4994, 0.333, 0.5639], ["Si", 0.667, 0.6658, 0.5637], ["Si", 0.8338, 0.0006, 0.5637], ["Si", 0.6661, 0.1661, 0.5633], ["Si", 0.8333, 0.4987, 0.5636], ["Si", 0.0008, 0.8324, 0.5639], ["Si", 0.9998, 0.333, 0.563], ["C", 0.1667, 0.5, 0.5493], ["C", 0.3333, 0.8333, 0.5493], ["C", 0.1667, 1.0, 0.5493], ["C", 0.3333, 0.3333, 0.5493], ["C", 0.5, 0.6667, 0.5493], ["C", 0.5, 0.1667, 0.5493], ["C", 0.6667, 0.5, 0.5493], ["C", 0.8333, 0.8333, 0.5493], ["C", 0.6667, 1.0, 0.5493], ["C", 0.8333, 0.3333, 0.5493], ["C", 0.0, 0.6667, 0.5493], ["C", 0.0, 0.1667, 0.5493], ["Si", 0.1667, 0.5, 0.5064], ["Si", 0.3333, 0.8333, 0.5064], ["Si", 0.1667, 1.0, 0.5064], ["Si", 0.3333, 0.3333, 0.5064], ["Si", 0.5, 0.6667, 0.5064], ["Si", 0.5, 0.1667, 0.5064], ["Si", 0.6667, 0.5, 0.5064], ["Si", 0.8333, 0.8333, 0.5064], ["Si", 0.6667, 1.0, 0.5064], ["Si", 0.8333, 0.3333, 0.5064], ["Si", 0.0, 0.6667, 0.5064], ["Si", 0.0, 0.1667, 0.5064], ["C", 0.1667, 0.6667, 0.4921], ["C", 0.3333, 0.0, 0.4921], ["C", 0.1667, 0.1667, 0.4921], ["C", 0.3333, 0.5, 0.4921], ["C", 0.5, 0.8333, 0.4921], ["C", 0.5, 0.3333, 0.4921], ["C", 0.6667, 0.6667, 0.4921], ["C", 0.8333, 0.0, 0.4921], ["C", 0.6667, 0.1667, 0.4921], ["C", 0.8333, 0.5, 0.4921], ["C", 0.0, 0.8333, 0.4921], ["C", 0.0, 0.3333, 0.4921], ["Si", 0.1667, 0.6667, 0.4494], ["Si", 0.3333, 0.0, 0.4494], ["Si", 0.1667, 0.1667, 0.4494], ["Si", 0.3333, 0.5, 0.4494], ["Si", 0.5, 0.8333, 0.4494], ["Si", 0.5, 0.3333, 0.4494], ["Si", 0.6667, 0.6667, 0.4494], ["Si", 0.8333, 0.0, 0.4494], ["Si", 0.6667, 0.1667, 0.4494], ["Si", 0.8333, 0.5, 0.4494], ["Si", 0.0, 0.8333, 0.4494], ["Si", 0.0, 0.3333, 0.4494], ["C", 1.0, 0.5, 0.4353], ["C", 0.1667, 0.8333, 0.4353], ["C", 0.0, 0.0, 0.4353], ["C", 0.1667, 0.3333, 0.4353], ["C", 0.3333, 0.6667, 0.4353], ["C", 0.3333, 0.1667, 0.4353], ["C", 0.5, 0.5, 0.4353], ["C", 0.6667, 0.8333, 0.4353], ["C", 0.5, 1.0, 0.4353], ["C", 0.6667, 0.3333, 0.4353], ["C", 0.8333, 0.6667, 0.4353], ["C", 0.8333, 0.1667, 0.4353], ["Si", 1.0, 0.5, 0.3924], ["Si", 0.1667, 0.8333, 0.3924], ["Si", 0.0, 0.0, 0.3924], ["Si", 0.1667, 0.3333, 0.3924], ["Si", 0.3333, 0.6667, 0.3924], ["Si", 0.3333, 0.1667, 0.3924], ["Si", 0.5, 0.5, 0.3924], ["Si", 0.6667, 0.8333, 0.3924], ["Si", 0.5, 1.0, 0.3924], ["Si", 0.6667, 0.3333, 0.3924], ["Si", 0.8333, 0.6667, 0.3924], ["Si", 0.8333, 0.1667, 0.3924], ["C", 0.1667, 0.6667, 0.3781], ["C", 0.3333, 0.0, 0.3781], ["C", 0.1667, 0.1667, 0.3781], ["C", 0.3333, 0.5, 0.3781], ["C", 0.5, 0.8333, 0.3781], ["C", 0.5, 0.3333, 0.3781], ["C", 0.6667, 0.6667, 0.3781], ["C", 0.8333, 0.0, 0.3781], ["C", 0.6667, 0.1667, 0.3781], ["C", 0.8333, 0.5, 0.3781], ["C", 0.0, 0.8333, 0.3781], ["C", 0.0, 0.3333, 0.3781], ["H", 0.1667, 0.6667, 0.3539], ["H", 0.3333, 0.0, 0.3539], ["H", 0.1667, 0.1667, 0.3539], ["H", 0.3333, 0.5, 0.3539], ["H", 0.5, 0.8333, 0.3539], ["H", 0.5, 0.3333, 0.3539], ["H", 0.6667, 0.6667, 0.3539], ["H", 0.8333, 0.0, 0.3539], ["H", 0.6667, 0.1667, 0.3539], ["H", 0.8333, 0.5, 0.3539], ["H", 0.0, 0.8333, 0.3539], ["H", 0.0, 0.3333, 0.3539], ["Si", 0.998, 0.5006, 0.9987], ["Si", 0.164, 0.8356, 0.9993], ["Si", 0.9968, 0.9977, 0.9999], ["Si", 0.165, 0.3372, 0.0011], ["Si", 0.3334, 0.6709, 0.9989], ["Si", 0.3307, 0.1745, 0.0009], ["Si", 0.5007, 0.505, 0.9993], ["Si", 0.6643, 0.8382, 0.0], ["Si", 0.497, 0.0034, 0.0005], ["Si", 0.6638, 0.3342, 0.999], ["Si", 0.8321, 0.6674, 0.0006], ["Si", 0.8331, 0.1679, 0.9998], ["C", 0.1652, 0.6686, 0.0128], ["C", 0.3301, 0.004, 0.0137], ["C", 0.1628, 0.1682, 0.0144], ["C", 0.334, 0.5043, 0.0137], ["C", 0.4977, 0.8366, 0.0141], ["C", 0.4998, 0.3379, 0.0139], ["C", 0.6663, 0.6708, 0.0137], ["C", 0.8321, 0.0016, 0.0141], ["C", 0.6657, 0.1682, 0.0137], ["C", 0.8319, 0.5003, 0.0136], ["C", 0.9988, 0.8332, 0.0144], ["C", 0.9978, 0.336, 0.0142], ["Si", 0.1661, 0.6667, 0.0564], ["Si", 0.3324, 0.0004, 0.0568], ["Si", 0.1657, 0.1666, 0.057], ["Si", 0.3337, 0.5009, 0.0567], ["Si", 0.4995, 0.8337, 0.0569], ["Si", 0.5002, 0.3343, 0.0568], ["Si", 0.6665, 0.6672, 0.0568], ["Si", 0.833, 0.0002, 0.0568], ["Si", 0.6667, 0.1668, 0.0567], ["Si", 0.8332, 0.4996, 0.0566], ["Si", 0.9999, 0.8331, 0.057], ["Si", 0.9993, 0.3338, 0.0569], ["C", 0.1667, 0.5, 0.0711], ["C", 0.3333, 0.8333, 0.0711], ["C", 0.1667, 1.0, 0.0711], ["C", 0.3333, 0.3333, 0.0711], ["C", 0.5, 0.6667, 0.0711], ["C", 0.5, 0.1667, 0.0711], ["C", 0.6667, 0.5, 0.0711], ["C", 0.8333, 0.8333, 0.0711], ["C", 0.6667, 1.0, 0.0711], ["C", 0.8333, 0.3333, 0.0711], ["C", 0.0, 0.6667, 0.0711], ["C", 0.0, 0.1667, 0.0711], ["Si", 0.1667, 0.5, 0.114], ["Si", 0.3333, 0.8333, 0.114], ["Si", 0.1667, 1.0, 0.114], ["Si", 0.3333, 0.3333, 0.114], ["Si", 0.5, 0.6667, 0.114], ["Si", 0.5, 0.1667, 0.114], ["Si", 0.6667, 0.5, 0.114], ["Si", 0.8333, 0.8333, 0.114], ["Si", 0.6667, 1.0, 0.114], ["Si", 0.8333, 0.3333, 0.114], ["Si", 0.0, 0.6667, 0.114], ["Si", 0.0, 0.1667, 0.114], ["C", 0.1667, 0.6667, 0.1283], ["C", 0.3333, 0.0, 0.1283], ["C", 0.1667, 0.1667, 0.1283], ["C", 0.3333, 0.5, 0.1283], ["C", 0.5, 0.8333, 0.1283], ["C", 0.5, 0.3333, 0.1283], ["C", 0.6667, 0.6667, 0.1283], ["C", 0.8333, 0.0, 0.1283], ["C", 0.6667, 0.1667, 0.1283], ["C", 0.8333, 0.5, 0.1283], ["C", 0.0, 0.8333, 0.1283], ["C", 0.0, 0.3333, 0.1283], ["Si", 0.1667, 0.6667, 0.171], ["Si", 0.3333, 0.0, 0.171], ["Si", 0.1667, 0.1667, 0.171], ["Si", 0.3333, 0.5, 0.171], ["Si", 0.5, 0.8333, 0.171], ["Si", 0.5, 0.3333, 0.171], ["Si", 0.6667, 0.6667, 0.171], ["Si", 0.8333, 0.0, 0.171], ["Si", 0.6667, 0.1667, 0.171], ["Si", 0.8333, 0.5, 0.171], ["Si", 0.0, 0.8333, 0.171], ["Si", 0.0, 0.3333, 0.171], ["C", 1.0, 0.5, 0.1851], ["C", 0.1667, 0.8333, 0.1851], ["C", 0.0, 0.0, 0.1851], ["C", 0.1667, 0.3333, 0.1851], ["C", 0.3333, 0.6667, 0.1851], ["C", 0.3333, 0.1667, 0.1851], ["C", 0.5, 0.5, 0.1851], ["C", 0.6667, 0.8333, 0.1851], ["C", 0.5, 1.0, 0.1851], ["C", 0.6667, 0.3333, 0.1851], ["C", 0.8333, 0.6667, 0.1851], ["C", 0.8333, 0.1667, 0.1851], ["Si", 1.0, 0.5, 0.228], ["Si", 0.1667, 0.8333, 0.228], ["Si", 0.0, 0.0, 0.228], ["Si", 0.1667, 0.3333, 0.228], ["Si", 0.3333, 0.6667, 0.228], ["Si", 0.3333, 0.1667, 0.228], ["Si", 0.5, 0.5, 0.228], ["Si", 0.6667, 0.8333, 0.228], ["Si", 0.5, 1.0, 0.228], ["Si", 0.6667, 0.3333, 0.228], ["Si", 0.8333, 0.6667, 0.228], ["Si", 0.8333, 0.1667, 0.228], ["C", 0.1667, 0.6667, 0.2423], ["C", 0.3333, 0.0, 0.2423], ["C", 0.1667, 0.1667, 0.2423], ["C", 0.3333, 0.5, 0.2423], ["C", 0.5, 0.8333, 0.2423], ["C", 0.5, 0.3333, 0.2423], ["C", 0.6667, 0.6667, 0.2423], ["C", 0.8333, 0.0, 0.2423], ["C", 0.6667, 0.1667, 0.2423], ["C", 0.8333, 0.5, 0.2423], ["C", 0.0, 0.8333, 0.2423], ["C", 0.0, 0.3333, 0.2423], ["H", 0.1667, 0.6667, 0.2665], ["H", 0.3333, 0.0, 0.2665], ["H", 0.1667, 0.1667, 0.2665], ["H", 0.3333, 0.5, 0.2665], ["H", 0.5, 0.8333, 0.2665], ["H", 0.5, 0.3333, 0.2665], ["H", 0.6667, 0.6667, 0.2665], ["H", 0.8333, 0.0, 0.2665], ["H", 0.6667, 0.1667, 0.2665], ["H", 0.8333, 0.5, 0.2665], ["H", 0.0, 0.8333, 0.2665], ["H", 0.0, 0.3333, 0.2665], ["O", 0.8414, 0.1714, 0.9624], ["Y", 0.4819, 0.129, 0.6852], ["O", 0.834, 0.6666, 0.9633], ["O", 0.8131, 0.4495, 0.9033], ["O", 0.9516, 0.298, 0.9061], ["O", 0.3458, 0.4648, 0.8454], ["O", 0.3372, 0.6779, 0.9615], ["Y", 0.9713, 0.6526, 0.8067], ["Sc", 0.7353, 0.5437, 0.8761], ["O", 0.6523, 0.3162, 0.6576], ["Y", 0.7904, 0.0885, 0.8761], ["Y", 0.0501, 0.4459, 0.7495], ["Sc", 0.6203, 0.5692, 0.8051], ["O", 0.1591, 0.8286, 0.7864], ["O", 0.5922, 0.8902, 0.7715], ["O", 0.3494, 0.9148, 0.9042], ["O", 0.9212, 0.0661, 0.7651], ["O", 0.9121, 0.2686, 0.7191], ["O", 0.3278, 0.1685, 0.6596], ["O", 0.218, 0.483, 0.714], ["O", 0.0987, 0.6072, 0.8962], ["Sc", 0.281, 0.5442, 0.8096], ["O", 0.8524, 0.2932, 0.7858], ["Y", 0.7586, 0.835, 0.7514], ["O", 0.3295, 0.186, 0.9633], ["O", 0.7793, 0.9781, 0.8306], ["O", 0.8744, 0.8395, 0.7098], ["Y", 0.0191, 0.1575, 0.9346], ["Sc", 0.3931, 0.5812, 0.7429], ["O", 0.6357, 0.2536, 0.722], ["Sc", 0.1822, 0.6367, 0.6874], ["O", 0.115, 0.5777, 0.833], ["Y", 0.8419, 0.3852, 0.6879], ["O", 0.9932, 0.9892, 0.9632], ["O", 0.075, 0.084, 0.8292], ["O", 0.1234, 0.1426, 0.7106], ["O", 0.6406, 0.1059, 0.9079], ["Sc", 0.3312, 0.0237, 0.9405], ["Y", 0.722, 0.1256, 0.7487], ["Sc", 0.1921, 0.9899, 0.8149], ["Sc", 0.5008, 0.6483, 0.8689], ["O", 0.1737, 0.823, 0.6604], ["O", 0.83, 0.1892, 0.657], ["O", 0.8009, 0.694, 0.783], ["O", 0.5396, 0.0951, 0.7834], ["O", 0.2362, 0.3314, 0.9102], ["O", 0.6644, 0.8455, 0.8948], ["O", 0.1407, 0.3428, 0.785], ["Y", 0.5091, 0.8638, 0.9282], ["O", 0.8111, 0.4627, 0.8407], ["O", 0.5611, 0.5218, 0.8998], ["Sc", 0.9557, 0.1651, 0.8067], ["O", 0.6608, 0.329, 0.9622], ["O", 0.3485, 0.67, 0.658], ["O", 0.2595, 0.1282, 0.7792], ["Sc", 0.4784, 0.0945, 0.8785], ["Y", 0.1946, 0.5099, 0.9291], ["Sc", 0.7085, 0.6872, 0.6823], ["Y", 0.6957, 0.7035, 0.9329], ["O", 0.5928, 0.3763, 0.7956], ["O", 0.8372, 0.6483, 0.6578], ["O", 0.1383, 0.3085, 0.6565], ["O", 0.4823, 0.0027, 0.9632], ["Y", 0.1676, 0.2569, 0.8637], ["O", 0.5094, 0.5139, 0.9617], ["O", 0.3718, 0.6672, 0.8985], ["Y", 0.4693, 0.242, 0.7569], ["O", 0.0093, 0.5746, 0.7165], ["O", 0.6908, 0.6682, 0.8463], ["O", 0.4667, 0.5831, 0.7853], ["O", 0.1641, 0.8419, 0.9612], ["O", 0.5704, 0.6807, 0.7161], ["Y", 0.9888, 0.6686, 0.9305], ["O", 0.0205, 0.5049, 0.6565], ["O", 0.2546, 0.6325, 0.7695], ["O", 0.6786, 0.8294, 0.6574], ["Sc", 0.5832, 0.9404, 0.8147], ["O", 0.9982, 0.5003, 0.9605], ["Y", 0.3037, 0.355, 0.6876], ["Sc", 0.4173, 0.3537, 0.9293], ["O", 0.4352, 0.7589, 0.836], ["O", 0.3698, 0.3651, 0.7372], ["Sc", 0.963, 0.442, 0.8684], ["O", 0.5092, 0.5056, 0.6596], ["Sc", 0.157, 0.2006, 0.7548], ["Y", 0.2566, 0.7629, 0.8634], ["O", 0.3261, 0.0264, 0.7233], ["O", 0.0247, 0.8093, 0.841], ["Sc", 0.8931, 0.8765, 0.858], ["O", 0.9775, 0.0504, 0.8879], ["O", 0.3346, 0.9914, 0.8448], ["O", 0.6376, 0.1255, 0.8451], ["O", 0.8674, 0.7316, 0.8977], ["Sc", 0.5242, 0.8295, 0.6871], ["Y", 0.3432, 0.8713, 0.7575], ["Sc", 0.6922, 0.2776, 0.8123], ["O", 0.6924, 0.9795, 0.7117], ["Sc", 0.78, 0.2875, 0.9335], ["O", 0.1636, 0.3419, 0.9642], ["Y", 0.9107, 0.0923, 0.6887], ["Y", 0.1043, 0.9344, 0.6938], ["O", 0.6553, 0.8407, 0.9627], ["O", 0.3583, 0.7785, 0.7147], ["O", 0.5093, 0.9802, 0.6576], ["O", 0.407, 0.1895, 0.9056], ["O", 0.0019, 0.9912, 0.657], ["O", 0.9803, 0.2763, 0.8474]]}, "definitions": "The barrier for holes is the channel's valence edge less the insulator's, and that for electrons is the insulator's conduction edge less the channel's. By our own rule, the glass's valence edge passes over one filled level for every 20 anions, which in oxides usually puts it 0.2 to 0.7 eV under the highest, and with nitrogen can put it further. Its conduction edge passes over up to as many empty levels that are spread over fewer than ten atoms.", "run_times": ["r²SCAN and HSE06 on the channel's crystal (8 atoms): 8 s on 16 vCPUs (Intel Xeon).", "melt, quench and vibrations of the glass with PET-MAD, 6 runs (100 atoms): 1,968 to 2,043 s each on 4 vCPUs (AMD EPYC).", "r²SCAN relaxation of the glass in the DFT code, 6 runs (100 atoms): 74 to 296 s each on 16 vCPUs (AMD EPYC).", "levels of the glass in the DFT code, once with HSE06 and twice with dielectric-dependent PBE0, 6 runs (100 atoms): 212 to 437 s each on 16 vCPUs (AMD EPYC, Intel Xeon).", "melt and quench of the insulator on the channel with PET-MAD, 10 runs (275 atoms): 1,069 to 1,766 s each on 16 vCPUs (AMD EPYC).", "r²SCAN relaxation of the stack in the DFT code, 10 runs (371 atoms): 182 to 312 s each on 16 vCPUs (AMD EPYC, Intel Xeon)."]}